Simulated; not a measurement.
{"formula": "La2SnS5", "space_group": "Pbam", "property": "point defect", "of": {"defect": "Zr on La's site"}, "method": {"name": "r²SCAN supercell at one k-point, searched from several starting structures in PBEsol, corrected for its size, and set against HSE06's band edges", "program": "VASP 6.6.1, with our DFT code for the band edges and the permittivity, and pydefect 0.10.1 for the correction", "known_error": "Twenty donors' levels were 0.15 eV from measured ones on average, but the seven deeper than 0.1 eV were 0.4 off and the worst 1.4; formation energies were 0.5 eV off for Schottky and Frenkel pairs, nearly all in halides, and a like calculation of neutral oxygen vacancies was 0.8 eV off."}, "notes": ["Only the nearest neighbours are listed, so longer bonds may be left out."], "caution": "Some of these results are doubtful; see the notes after them.", "values": {"host_band_gap_eV": 0.59, "stable_charges": [1, 0], "further_charges_may_be_stable": true, "transition_levels": [{"charges": "+1/0", "above_valence_band_eV": null, "below_conduction_band_eV": null}], "formation_energy_with_fermi_level_at_valence_band_top_eV": {"+1": 0.51, "0": null}, "formation_energy_with_fermi_level_in_mid_gap_eV": 0.81, "growth_for_these_energies": {"favours_the_defect": "most", "chemical_potentials_from_elements_at_0_K_eV": {"Zr": -4.59, "La": -5.66}, "in_equilibrium_with": ["solid SnS₂ from the Materials Project", "solid Sn₂S₃ from the Materials Project", "solid La₂ZrS₅ from the Materials Project"]}}, "structure": {"cell": {"a": 7.978, "b": 11.352, "c": 4.024}, "sites": [["La", "4g", 0.0742, 0.3312, 0], ["Sn", "2b", 0, 0, 0.5], ["S", "2d", 0, 0.5, 0.5], ["S", "4g", 0.1867, 0.0697, 0], ["S", "4h", 0.1431, 0.7987, 0.5]], "relaxed_in": "r²SCAN", "starting_structure": "a calculated one from the Materials Project"}, "ground_state": {"method": "r²SCAN", "program": "our DFT code", "energy_above_hull_meV_per_atom": 0, "magnetic_order": "none"}, "notes_on_the_results": {"notes": ["Charges from +1 to −1 were calculated, in a supercell of 64 atoms whose images lie 11.3 Å apart. There, at one mean-value k-point, away from Γ, VASP relaxed twelve defect structures with PBEsol, and then, with r²SCAN, the best at each charge that the defect held. A relaxation stops, often at its first step in the second functional, once it is predicted to gain under 4 meV more in the first or 8 meV in the second, and that gain is counted. One that runs out of steps may have up to 50 meV left. The size correction (after Kumagai and Oba) uses a static permittivity of 22 to 27 by axis, from our DFT code's perturbation theory with r²SCAN. That functional gives this crystal a direct gap of only 0.31 eV, so the permittivity is a rough one, from a coarse k-mesh that avoids the points of high symmetry.", "Aligned by the mean electrostatic potential, HSE06's valence-band top lies 0.30 eV below r²SCAN's, and its conduction-band bottom 0.08 eV above r²SCAN's, whose gap is 0.21 eV with the supercell's settings. These values leave out spin–orbit coupling, which hardly changes the ground state's gap. Unless it is said below, a deep level stays put while those edges move, so its depth changes by that edge's shift.", "The level (+1/0) isn't settled: at a charge of 0, not every starting structure settled in the search for a distortion that traps its electron. It isn't known whether the defect can turn negative.", "At a charge of +1, it has 6 S at 2.51 to 2.81 Å, where La had 9 S at 2.84 to 3.31 Å (of which 3 S are now 3.71 to 4.05 Å away), and lies 0.8 Å off the site.", "Where Zr has a partly filled d or f shell, its levels are less sure, since r²SCAN misplaces such a shell. At a charge of −1 the extra electrons spread widely from each of the search's usual starting structures that settled in PBEsol, whose conduction band lies too low. So four distorted starting structures were relaxed again at a k-point where that band lies 0.25 eV higher. The lowest structure that kept those electrons localised was relaxed in r²SCAN at the usual k-point, but gave no such state there. A DX centre isn't ruled out.", "These further numbers aren't settled. With a calculated band mass of 0.21 free-electron masses, a hydrogen-like model would bind the electron at a charge of 0 by under 0.01 eV.", "These numbers aren't settled, and are only for information. With the Fermi level at the valence-band top, the formation energy came out at 1.10 eV or less at a charge of 0. A bound isn't a run's energy, but that of the next charge with a weakly bound carrier added.", "With the Fermi level at the valence-band top, the formation energy is 2.60 eV at a charge of −1. By these runs that charge is never stable, and in a larger cell the defect may not keep it.", "The remaining notes are on the crystal's structure and ground state.", "In r²SCAN, a gap as narrow as this crystal's is often half the real one, or less."]}, "run_times": {"this_property": ["Our DFT code, r²SCAN single point (16 atoms, 24 k-points): 13 s on 4 vCPUs (AMD EPYC).", "Our DFT code, HSE06 single point with band energies, 2 runs (16 atoms, 48 k-points): 2.0 min (bands at 1 k-point) and 2.6 min (bands at 4 k-points) on 32 vCPUs (AMD EPYC).", "Our DFT code, r²SCAN single point with band energies (16 atoms, 72 k-points, bands at 4 k-points): 24 s on 4 vCPUs (AMD EPYC).", "Our DFT code, r²SCAN DFPT permittivity and Born charges with their ground state (16 atoms, 30 k-points): 2.5 min on 16 vCPUs (AMD EPYC).", "Our DFT code, r²SCAN DFPT Γ-point phonons with their ground state (16 atoms, 30 k-points): 21 min on 16 vCPUs (AMD EPYC).", "pydefect, finite-size charge corrections, 12 runs: 2 to 3 s each on 4 vCPUs (AMD EPYC), summing to 33 s.", "Its runs, timed or not, include those on the perfect crystal, and any on an element, but not those behind its hull of competing phases."]}}